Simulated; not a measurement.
{"formula": "TiNBr", "space_group": "Pmmn", "property": "point defect", "of": {"defect": "Fe on Ti's site"}, "method": {"name": "DD-RSH-CAM supercell at one k-point, with the atoms held where r²SCAN+rVV10 left them after a search in PBEsol, and corrected for its size", "program": "VASP 6.6.1, with our DFT code for the band gap and the permittivities, and pydefect 0.10.1 for the correction", "known_error": "Only four levels of V to Ni in semiconductors were checked, which were 0.5 eV from measured ones on average and up to 1.2."}, "notes": ["Charges from +4 to −4 were calculated, in a supercell of 48 atoms whose images lie 10.3 Å apart. There, at one mean-value k-point, away from Γ, VASP relaxed 47 defect structures with PBEsol, and then, with r²SCAN+rVV10, the best at each charge that the defect held. A relaxation stops, often at its first step in the second functional, once it is predicted to gain under 4 meV more in the first or 8 meV in the second, and that gain is counted. One that runs out of steps may have up to 50 meV left. The size correction (after Kumagai and Oba) uses a static permittivity of 5 to 78 by axis.", "Where Fe has a partly filled d or f shell, its levels are less sure, since its structures and spins come from semilocal functionals, and a hybrid too can misplace such a shell.", "Only the nearest neighbours are listed, so longer bonds may be left out."], "caution": "Some of these results are doubtful; see the notes after them.", "values": {"host_band_gap_eV": 2.19, "stable_charges": null, "transition_levels": [{"charges": "+3/-1", "above_valence_band_eV": null, "below_conduction_band_eV": null}]}, "structure": {"origin_choice": 2, "cell": {"a": 3.354, "b": 3.913, "c": 8.333}, "sites": [["Ti", "2a", 0.25, 0.25, 0.0903], ["N", "2b", 0.25, 0.75, 0.041], ["Br", "2b", 0.25, 0.75, 0.6718]], "relaxed_in": "r²SCAN+rVV10", "starting_structure": "a measured one from the Crystallography Open Database"}, "ground_state": {"method": "r²SCAN+rVV10", "program": "our DFT code", "energy_above_hull_meV_per_atom": 0, "magnetic_order": "none"}, "notes_on_the_results": {"notes": ["VASP then ran DD-RSH-CAM on nine of the defect's structures and on the perfect cell, with the atoms held. Those are the states that were stable in r²SCAN or might become so, with any other spin that lay lowest in PBEsol but that neither of the two could hold, and the hybrid hasn't tested any other charge. The valence-band top is the perfect cell's highest level, moved by r²SCAN's step from its k-point to the true top, and the gap of 2.2 eV is DD-RSH-CAM's by our DFT code. DD-RSH-CAM's share of exact exchange falls from 100% at short range to 13% at long range, which is the inverse of the crystal's electronic permittivity, and is half way between at 0.4 Å. Where a band edge is made of d levels whose shell isn't full, DD-RSH-CAM's gap can be far too wide: by 1 to 3 eV in the monoxides from MnO to NiO (Liu et al., 2020, J. Phys.: Condens. Matter 32, 015502). In our tests it is 0.7 eV too wide in TiO₂, whose shell is empty, and in LiCoO₂, whose cobalt has no moment, it is 6.5 eV where HSE06 gives 4.2.", "As the Fermi level rises through the gap, the defect's charge seems to go from +3 to −1. (+3/−1) isn't settled: at a charge of +2, a further electron may well be held like the one before it, but this method can't show by how much. Whatever that state's energy, the charges +3 and +1 cross 1.38 eV above the valence-band top and 0.81 eV below the conduction-band bottom. The charge of +3 may not be stable at all, since the state at a charge of 0 may lie lower. The charge of −1 may not be stable at all, since the state at a charge of +2 may lie lower.", "Counting from the valence-band top, the study from r²SCAN+rVV10's energies, in HSE06's gap of 1.6 eV, has (+3/0) at 0.37 eV; (0/−1) at 0.82 eV; (−1/−2) at 1.46 eV. That puts (+3/0) 1.23 eV, (0/−1) 0.78 eV and (−1/−2) 0.14 eV below HSE06's conduction-band bottom. Not all of that study's levels are settled.", "At a charge of −1, with five unpaired electrons and 88% of the atoms' spin on one Fe, it has 4 N at 2.02 to 2.08 Å and 2 Br at 2.60 Å, where Ti had 4 N at 2.00 Å and 2 Br at 2.60 Å. At a charge of +3, with three unpaired electrons and 73% of the atoms' spin on one Fe, it has 4 N at 1.86 to 2.38 Å and 2 Br at 2.39 to 2.46 Å, where Ti had 4 N at 2.00 Å and 2 Br at 2.60 Å, and lies 0.6 Å off the site, and one N atom has moved 1.4 Å off its site, and two N have formed a bond of 1.24 Å.", "In DD-RSH-CAM some of the charge is in a band at a charge of −3, so that state is left out.", "At a charge of +3, DD-RSH-CAM leaves a force of 1.8 eV/Å, net of any in the perfect cell, on an atom, so that state might gain up to some tenths of an eV by relaxing.", "These further numbers aren't settled. Another state at a charge of +2 isn't counted, since some of the charge is in a band. If it is counted, then by DD-RSH-CAM's own states, at +4, +3, +2, +1, 0, −1, −2 and −3, (0/−1) lies 0.04 eV inside the valence band, (+3/−1) lies 0.70 eV above the valence-band top and (+3/+2) lies 0.77 eV inside the conduction band. The energy of so spread a hole depends on the cell. At its one k-point, the perfect crystal's highest filled level lies 0.32 eV below the valence-band top, and the hole gains up to 0.25 eV by exchange with itself.", "In r²SCAN another spin lay about as low at a charge of +3. The hybrid may not have been run with that spin, so such a charge may be more stable than it seems here.", "The remaining notes are on the crystal's structure and ground state.", "At its size, the gap in r²SCAN+rVV10 is typically 20 to 40% too narrow, by our tests, and can be under half the real one."]}, "run_times": {"this_property": ["Our DFT code, r²SCAN DFPT permittivity and Born charges with their ground state (6 atoms, 210 k-points, 1,666-point k-mesh for the density and further k-points of its own for the field's response): 2.7 min on 4 vCPUs (Intel Xeon 6975P-C).", "Our DFT code, RPA@r²SCAN dielectric matrix at one q-point with its ground state (6 atoms, 4 k-points, 982 empty bands, 150 eV screening cutoff): 10 s on 16 vCPUs (Intel Xeon).", "Our DFT code, DD-RSH-CAM single point (6 atoms, 128 k-points): 26 s on 16 vCPUs (Intel Xeon).", "Our DFT code, r²SCAN single point, 2 runs (6 atoms): 5 s (336 k-points) and 7 s (80 k-points) on 4 vCPUs.", "Our DFT code, r²SCAN single point with band energies, 2 runs (6 atoms, 210 k-points): 4 s (bands at 12 k-points) and 13 s (bands at 219 k-points) on 4 vCPUs.", "Our DFT code, HSE06 single point (6 atoms, 128 k-points): 12 s on 16 vCPUs (Intel Xeon).", "Our DFT code, r²SCAN single point with band energies (6 atoms, 216 k-points, bands at 4 k-points): 7 s on 4 vCPUs (Intel Xeon).", "Our DFT code, r²SCAN DFPT Γ-point phonons, permittivity and Born charges with their ground state (6 atoms, 210 k-points, 1,666-point k-mesh for the density and further k-points of its own for the field's response): 2.3 min on 16 vCPUs (Intel Xeon).", "pydefect, finite-size charge corrections, 65 runs: 2 to 4 s each on 4 vCPUs, summing to 2.5 min.", "Its runs, timed or not, include those on the perfect crystal, and the semilocal search for the defect's structures."]}}